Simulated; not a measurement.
{"material": "amorphous Si₅₀H₂₇N₁₃B₁₀ at 1.971 g/cm³", "nominal_atomic_percent": {"B": 10.0, "H": 27.0, "N": 13.0, "Si": 50.0}, "how_its_cells_were_made": "Learned potentials (NEPs) cooled 6 melts of about 123 atoms (starting temperature 2700 to 3400 K) at 6.3 to 25 K/ps, at the stated density. Of several coolings of each, the amorphous one of lowest energy was annealed by the learned potential PET-MAD. The amorphous ones were 6 from NEP89. VASP, in r²SCAN+rVV10 without spin, then relaxed each glass's atoms at 0 K. Springs hindered gas molecules from forming while it was hot. The density is an input. So fast a quench leaves far more dangling bonds than a real film has, and the composition may really crystallise or unmix.", "cell": "Number 6 of 6. One cell's values scatter about the glass's.", "atoms_in_the_cell": {"B": 12, "H": 34, "N": 16, "Si": 62}, "structure": {"method": "A learned potential's quench, last relaxed in r²SCAN+rVV10 by our DFT code.", "cubic_cell_side_angstrom": 12.151, "positions_angstrom": {"B": [[2.53, 0.12, 5.2], [4.47, 1.71, 11.85], [6.65, 7.98, 11.87], [12.04, 4.8, 9.05], [7.58, 5.17, 0.95], [4.51, 1.61, 5.32], [2.13, 5.52, 1.02], [2.29, 2.57, 5.6], [8.74, 12.13, 3.81], [2.58, 1.09, 8.79], [5.26, 6.95, 11.71], [10.14, 4.68, 1.21]], "H": [[9.9, 11.86, 10.45], [9.82, 6.65, 2.54], [0.87, 1.45, 11.51], [7.35, 8.07, 0.68], [0.09, 11.87, 9.69], [0.73, 4.15, 9.6], [5.89, 10.9, 4.32], [10.46, 2.45, 8.91], [0.78, 8.01, 6.72], [9.18, 2.61, 11.22], [11.76, 11.83, 5.18], [2.11, 5.9, 9.63], [7.09, 2.65, 5.01], [2.64, 4.76, 1.82], [2.01, 2.12, 9.13], [7.44, 6.36, 1.71], [12.12, 4.28, 11.78], [5.09, 3.2, 2.36], [2.05, 11.18, 5.03], [6.54, 4.58, 1.24], [10.34, 1.14, 1.47], [10.42, 5.39, 0.29], [7.5, 8.87, 2.46], [6.46, 1.08, 7.58], [0.35, 11.82, 7.37], [5.69, 1.71, 5.42], [3.6, 1.6, 2.64], [4.33, 3.17, 8.08], [4.32, 2.92, 11.72], [6.11, 1.23, 3.26], [2.25, 5.23, 12.0], [5.38, 0.66, 9.43], [8.5, 0.67, 2.86], [3.14, 1.21, 7.72]], "N": [[1.52, 3.65, 6.18], [3.7, 2.8, 5.27], [8.77, 4.43, 1.43], [3.95, 0.27, 5.33], [11.45, 4.55, 7.79], [1.71, 1.27, 5.31], [11.23, 4.11, 2.02], [11.43, 2.04, 6.45], [8.87, 0.6, 5.1], [11.68, 1.83, 3.65], [11.24, 4.46, 4.99], [9.22, 3.13, 3.87], [9.56, 0.33, 7.87], [8.84, 10.71, 3.55], [8.84, 2.83, 6.83], [9.5, 10.2, 6.21]], "Si": [[5.1, 11.1, 5.57], [8.75, 11.74, 6.52], [3.98, 10.73, 11.12], [6.07, 5.16, 6.62], [1.58, 9.57, 8.88], [7.23, 10.55, 9.04], [11.62, 8.58, 8.75], [10.21, 9.4, 0.82], [12.14, 1.1, 5.17], [6.64, 7.48, 6.32], [8.01, 3.78, 2.85], [11.0, 6.5, 9.68], [3.4, 1.05, 1.26], [11.7, 9.18, 3.66], [10.14, 1.92, 7.58], [4.02, 6.69, 1.16], [11.93, 10.67, 1.87], [4.63, 8.83, 6.15], [6.54, 11.78, 7.23], [6.65, 11.28, 0.77], [11.98, 3.68, 6.37], [6.92, 5.84, 11.31], [10.9, 3.41, 3.6], [6.25, 9.87, 11.03], [9.76, 9.11, 7.53], [8.84, 0.1, 9.47], [8.51, 2.32, 5.21], [4.92, 4.46, 8.56], [2.24, 9.17, 11.06], [10.0, 5.65, 7.69], [6.4, 1.38, 0.15], [7.73, 8.35, 8.21], [1.16, 11.88, 8.63], [4.37, 11.0, 1.27], [11.68, 0.94, 2.1], [4.26, 8.17, 10.47], [9.57, 9.51, 4.6], [4.75, 6.02, 3.36], [10.89, 7.58, 2.09], [6.31, 2.34, 2.28], [10.54, 6.07, 5.46], [4.05, 0.74, 10.11], [10.24, 8.5, 10.75], [3.08, 5.93, 8.5], [3.64, 8.96, 2.04], [7.91, 2.05, 10.65], [4.23, 4.52, 5.17], [0.55, 4.04, 0.97], [6.97, 4.04, 9.65], [8.5, 7.33, 4.69], [0.95, 7.0, 1.74], [2.27, 5.23, 6.38], [3.72, 8.0, 4.17], [8.23, 10.08, 2.01], [8.1, 4.25, 7.56], [3.48, 8.26, 8.21], [1.51, 9.22, 1.11], [1.41, 7.71, 3.89], [7.11, 5.96, 3.28], [0.6, 6.83, 5.8], [8.09, 7.75, 10.39], [1.22, 1.76, 0.78]]}}, "density": {"method": "It's an input.", "g_per_cm3": 1.97}, "pressure": {"method": "The static pressure at that density, in r²SCAN+rVV10 by our DFT code.", "known_error": "It was within 1.5 GPa of VASP's in 19 films. It depends on the quench, and isn't a prediction of a deposited film's stress.", "gpa": -0.4}, "thermal_conductivity": {"method": "Calculated by the harmonic theory of Allen and Feldman, in r²SCAN+rVV10 without spin, by our plane-wave PAW DFT code. That relaxed the cell's atoms again at its volume, to 0.003 eV/Å, and found its force constants by perturbation theory, at 500 eV and the k-point (¼, ¼, ¼). They were interpolated to 4×4×4 wavevectors, with the long-ranged forces of the Born charges. A mode's diffusivity sums its couplings to the others by the heat flux, and we gave that sum's delta function a Gaussian's standard deviation of 1.2 meV, which is four spacings of the lower half of the modes. The modes have Bose–Einstein statistics, and the structure is frozen at every temperature. Anharmonicity, the long free paths of sound waves, any electrons' heat and a film's interfaces are left out.", "known_error": "It failed its check, and can read far too low. For 17 films of silicon nitride, silicon and carbon at room temperature, it gave a median 0.7 of the measured value, and 0.4 to 1.0 for eight in ten. It told them apart no better than one constant does. Hydrogenated silicon came out at a third of the measured value, and a bulk diamond-like carbon at under a tenth. Three carbon films read 0.8 to 1.5 at room temperature, and 0.4 to 0.9 at 100 K.", "cautions": ["Some of these results are doubtful; see the notes after them."], "at_300_k_w_per_m_k": 0.56, "along_x_y_and_z_at_300_k_w_per_m_k": [0.619, 0.54, 0.521], "by_temperature_w_per_m_k": {"100 K": 0.321, "150 K": 0.427, "200 K": 0.491, "250 K": 0.533, "300 K": 0.56, "400 K": 0.593, "500 K": 0.61, "600 K": 0.621}, "notes_on_the_results": {"cautions": ["In this cell, halving or doubling the Gaussian changes the value at 100 K by 11%."]}}, "dielectric_response": {"method": "Perturbation theory in r²SCAN+rVV10 by our DFT code, on a shifted 2×2×2 mesh, with the ions' part from the harmonic modes at Γ. One soft mode can dominate that part in a cell.", "known_error": "These weren't checked against measurements, and defect levels in a quenched cell's gap can inflate them. In 16 cells the electronic constant was a median 7% above that of a method in VASP, and the static one 11%.", "electronic_dielectric_constant": 8.99, "static_dielectric_constant": 11.3, "mean_born_charges_e": {"B": 0.61, "H": -0.49, "N": -2.9, "Si": 0.9}}, "run_times": ["r²SCAN+rVV10 relaxation, perturbation theory with a field and Allen–Feldman sums in our DFT code (124 atoms): 1,890 s on 16 vCPUs (AMD EPYC)."]}